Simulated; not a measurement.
{"formula": "MgCr2O(PO4)2", "space_group": "Pnma", "property": "magnetic ground state among collinear orders", "method": {"name": "r²SCAN+U (U = 1 eV on Cr)", "program": "dft", "known_error": "On oxides and halides with a U in our tests, it told rightly whether a magnet has a net moment or is an antiferromagnet in 158 of 184, missed measured ordered moments by 0.3 μB on average, and gave an order to 10 of 11 that really have none. Its competing phases and elements may have used any of our builds. Put on one zero, their energies agreed within 0.13 meV per atom in nine of ten, but about one magnetic run in fifty ended in another state."}, "notes": ["The moments are spins alone, and a site's is that within a sphere whose radius is about 0.4 of its atom's shortest bond.", "A label such as Cr1 counts that element's sites, in the structure's order.", "In our tests on oxides, the gap in r²SCAN with a U missed measured ones by 0.5 eV on average, and was about as often too wide as too narrow."], "caution": "Some of these results are doubtful; see the notes after them.", "values": {"magnetic_order": "ferromagnetic", "kind_of_order_is_decided_in_this_method": false, "net_moment_μB_per_formula_unit": 6.0, "magnetisation_T": 0.45, "site_moments_μB": {"Cr1": 2.46, "Cr2": 2.36}, "list_of_orders": [{"order": "parallel spins", "energy_meV_per_magnetic_atom": 0}, {"order": "spins opposed in none of the Cr1–Cr1 pairs at 3.11 Å, none of the Cr1–Cr2 pairs at 3.45 Å, all of the Cr2–Cr2 pairs at 5.07 Å and half of the Cr1–Cr2 pairs at 5.57 Å", "energy_meV_per_magnetic_atom": 0.1}, {"order": "spins opposed in none of the Cr1–Cr1 pairs at 3.11 Å, none of the Cr1–Cr2 pairs at 3.45 Å, none of the Cr2–Cr2 pairs at 5.07 Å and all of the Cr1–Cr2 pairs at 5.57 Å", "energy_meV_per_magnetic_atom": 0.8}, {"order": "spins opposed in all of the Cr1–Cr1 pairs at 3.11 Å, half of the Cr1–Cr2 pairs at 3.45 Å, all of the Cr2–Cr2 pairs at 5.07 Å and half of the Cr1–Cr2 pairs at 5.57 Å", "energy_meV_per_magnetic_atom": 5.8}]}, "structure": {"cell": {"a": 13.967, "b": 6.223, "c": 7.086}, "sites": [["Mg", "4c", 0.2216, 0.25, 0.0833], ["Cr", "4a", 0, 0, 0], ["Cr", "4c", 0.1241, 0.25, 0.6415], ["P", "4c", 0.3087, 0.25, 0.6112], ["P", "4c", 0.4257, 0.25, 0.1309], ["O", "4c", 0.0021, 0.25, 0.5153], ["O", "4c", 0.056, 0.25, 0.8723], ["O", "4c", 0.2364, 0.25, 0.4469], ["O", "4c", 0.2456, 0.25, 0.7916], ["O", "4c", 0.4733, 0.25, 0.3297], ["O", "8d", 0.1321, 0.5396, 0.1105], ["O", "8d", 0.1444, 0.5611, 0.6201]], "relaxed_in": "r²SCAN+U (U = 1 eV on Cr)", "starting_structure": "a calculated one from the Materials Project"}, "ground_state": {"method": "r²SCAN+U", "program": "dft", "energy_above_hull_meV_per_atom": 40}, "notes_on_the_results": {"notes": ["By their coarse meshes of k-points, the list's energies can be several meV off.", "The magnetic order is undecided, since the lowest states are too close to rank with confidence. One of them has opposed spins and no net moment, and the values are for another.", "This is the lowest state found from 35 collinear starts. The list's distances and energies, per Cr, are from rougher runs with fewer k-points, on the structure relaxed from parallel spins. With the full k-points, and relaxed only where that promised a gain, the best other state lies 0.1 meV per Cr higher. In the rougher runs, an opposed order at +2.6 meV per Cr has a gap in r²SCAN+U that is 0.29 eV wider than parallel spins'. The list leaves out further states, from +1.5 up."]}}